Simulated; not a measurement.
{"stack_from_the_bottom_up": "Ir(111) | Al-terminated CuAl2(110)", "subject": "The electrical resistance and the adhesion of a clean, sharp join of two conductors, as at the floor of a via in a chip's wiring.", "series": ["Sharp joins with Ir(111) (what changes is the other conductor, and with it the match of the lattices)", "Sharp joins with Al-terminated CuAl2(110) (what changes is the other conductor, and with it the match of the lattices)"], "method": {"structure": "Plane-wave PAW r²SCAN in our DFT code, at 0 K, with a smooth cutoff centred on 570 eV and no spin–orbit coupling. The slab has 34 atoms and 20 Å², with vacuum beyond it and a dipole correction. Its crystals share one plane lattice, at which each bulk was relaxed along the normal. Each lead's outer planes keep that bulk's spacing, and the upper ones move as one block. The rest was relaxed with 36 k-points in the plane and 0.2 eV of Gaussian smearing, without spin.", "search": "The learned potentials PET-MAD-XS and PET-MAD proposed forms, in 360 relaxations and short anneals. Those varied each crystal's translation and twin, and the number of each lead's atoms at its face (by whole formula units), which come from or go to its bulk. 2 of 2 independent searches ended within 0.01 J/m² of PET-MAD's lowest. r²SCAN relaxed 3 forms, and a further search followed. It held a compound lead's face at a fixed, higher count of atoms, in 1 separate run on the same potentials, with 105 relaxations and anneals in all. Added atoms could reach further out by their own volume, but forms whose first layers mixed were set aside. One more start came from our earlier trials on this stack, with other seeds or settings. Searches like the first, with that room, went on from its lowest forms for 360 more. r²SCAN relaxed 12 new forms, and the lowest of all that kept both leads' crystals whole is given. The faces, their terminations and orientation, and the repeat were chosen, and not searched. The interfaces were kept sharp, so mixing and reaction weren't tried.", "resistance": "Landauer transmission at zero bias between two semi-infinite perfect crystals, from plane-wave PAW DFT in our DFT code, in r²SCAN, PBEsol, LAK (the meta-GGA of Lebeda, Aschebrock and Kümmel) and PBEsol+SOC (with spin–orbit coupling), all on one structure. The junction's potential comes from a slab of 64 atoms, with about 15 Å or more of each crystal, k-points that span 38 Å or more, a Gaussian smearing of 0.1 eV and no search for lower electronic states. Each crystal's potential comes from a bulk run of its own. The plane waves fade out smoothly around 570 eV in r²SCAN, 360 eV in PBEsol, 570 eV in LAK and 360 eV in PBEsol+SOC. The conductance per area, G, is averaged over the electrons' energies at 300 K, with the atoms at rest, and is summed over 1,782 inequivalent k-points in r²SCAN, which the program refined. With G₁ and G₂ the perfect crystals' ballistic conductances, the specific resistance is 1/G − (1/G₁ + 1/G₂)/2, a formula that takes the arriving electrons' directions to be randomised. 1 fΩ m² is 10⁻¹⁵ Ω m².", "adhesion": "The work of adhesion parts two materials. A bare lead is left with a perfect, pure face, for which any atoms come from or go to its bulk. Each half keeps the stack's plane lattice, and was shaken and relaxed by r²SCAN, with no search for reconstructions. The energies are single points with 84 k-points and 0.15 eV of smearing, extrapolated to none, each with a search for lower electronic states, which tries other magnetic orders in r²SCAN only. PBEsol and RPBE use r²SCAN's structures, scaled evenly to their own mean volume of the two leads."}, "checks_and_errors": {"resistance": "This method missed its lab check. On sharp joins of 27 pairs of elemental metals, the main method differed from the resistances measured in cold, mostly sputtered multilayers by a factor of 1.8 on average, with 16 too high, and several off by over threefold. A magnet counted by a quarter of the sum of its two spins' resistances. Without the 4 pairs that mix most in those samples the mean factor was 1.6. Where two pairs' measurements differ by over 75%, it ordered them rightly 83% of the time. Through a layer of h-BN it was many orders of magnitude under the one measurement, whose transferred sheet may not have been in clean contact. We found no usable measurement for a conducting liner, a residue or a compound's join. As a second code, SIESTA with TBtrans repeated 88 of our smaller junctions in PBEsol, on the same structures and by the same formula. Of those, 53 had a liner or residue, and 81 were drawn at random. It gave no result on 2 more. It hadn't finished 2 more. Our DFT code's whole resistance differed from SIESTA's by a median 1.9%, and by at most 17%.", "adhesion": "Works of adhesion missed our lab check, on 12 similar pairs, nearly all with Cu. Clean cells at 0 K differed from the measurements, most of which were made hot, by 99% of their size on average (10 too high).", "our_tests_of_these_stacks": "In 12 stacks, longer leads with refined k-points moved the resistance by under 4%, but by 9% through graphene. In eight, denser k-points moved the work by under 1%. Relaxing 4 Å more of each lead moved the work by up to 3%, and the resistance by up to 4% in six joins and by 5, 9 and 21% through three crystalline films. In 12 joins drawn at random, a search of twice the effort from another seed found a form over 0.01 J/m² lower once, by 0.02 J/m². Another orientation can change both values far more. ", "limits": "A real join is often rough, mixed or contaminated. A small repeat has no widely spaced misfit dislocations, and fixes the crystals' orientation and strain."}, "layers_in_r²SCAN": {"lower Ir": {"crystal": "fcc", "surface_cells": 3, "principal_strains_in_the_plane_percent": [2.0, 1.0], "strain_along_the_normal_percent": -0.8}, "upper CuAl2": {"crystal": "θ phase", "surface_cells": 1, "principal_strains_in_the_plane_percent": [-0.9, -1.9], "strain_along_the_normal_percent": 1.2, "least_angle_between_its_closest_rows_and_those_of_the_crystal_below_deg": 0}, "atoms_added_to_the_lower_and_the_upper_lead's_perfect_face": [0, 3]}, "resistance": {"by_method": {"r²SCAN": {"specific_resistance_fOhm_m2": 1.95, "conductance_per_fOhm_m2": 0.3593, "perfect_crystal's_ballistic_conductance_per_fOhm_m2": {"lower Ir": 1.85, "upper CuAl2": 0.889}, "percent_of_channels_reflected": {"lower Ir": 80.5, "upper CuAl2": 59.6}, "percent_that_must_reflect_for_want_of_a_channel_at_the_same_wavevector_of_this_cell": {"lower Ir": 52.0, "upper CuAl2": 0.0}, "program's_estimate_of_the_k_sum's_error_in_the_conductance_percent": 0.8}, "PBEsol": {"specific_resistance_fOhm_m2": 1.89, "conductance_per_fOhm_m2": 0.369, "perfect_crystal's_ballistic_conductance_per_fOhm_m2": {"lower Ir": 1.87, "upper CuAl2": 0.908}, "percent_of_channels_reflected": {"lower Ir": 80.2, "upper CuAl2": 59.4}, "percent_that_must_reflect_for_want_of_a_channel_at_the_same_wavevector_of_this_cell": {"lower Ir": 51.0, "upper CuAl2": 0.0}, "program's_estimate_of_the_k_sum's_error_in_the_conductance_percent": 0.8}, "LAK": {"specific_resistance_fOhm_m2": 2.07, "conductance_per_fOhm_m2": 0.344, "perfect_crystal's_ballistic_conductance_per_fOhm_m2": {"lower Ir": 1.82, "upper CuAl2": 0.889}, "percent_of_channels_reflected": {"lower Ir": 81.1, "upper CuAl2": 61.3}, "percent_that_must_reflect_for_want_of_a_channel_at_the_same_wavevector_of_this_cell": {"lower Ir": 51.0, "upper CuAl2": 0.0}, "change_in_the_resistance_on_every_other_k_point_percent": -4.8}, "PBEsol+SOC": {"specific_resistance_fOhm_m2": 1.9, "conductance_per_fOhm_m2": 0.3655, "perfect_crystal's_ballistic_conductance_per_fOhm_m2": {"lower Ir": 1.75, "upper CuAl2": 0.911}, "percent_of_channels_reflected": {"lower Ir": 79.1, "upper CuAl2": 59.9}, "percent_that_must_reflect_for_want_of_a_channel_at_the_same_wavevector_of_this_cell": {"lower Ir": 48.0, "upper CuAl2": 0.0}, "change_in_the_resistance_on_every_other_k_point_percent": -1.9}}, "range_across_methods_as_percent_of_their_mean": 9.1, "what_it_adds_to_a_via_of_10_by_10_nm_in_r²SCAN_ohm": 19.5, "specific_resistance_if_the_join_scattered_every_electron_at_random_from_r²SCAN's_leads_fOhm_m2": 0.833}, "adhesion": {"lower Ir | upper CuAl2": {"work_of_adhesion_J_m2": {"r²SCAN": 4.92, "PBEsol": 4.94, "RPBE": 4.04}, "work_functions_of_the_parted_faces_in_r²SCAN_eV": {"lower half": 5.53, "upper half": 4.34}}}, "with_copper_for_comparison": {"Cu(111) | Ir(111)": {"specific_resistance_fOhm_m2": {"r²SCAN": 0.486, "PBEsol": 0.488, "LAK": 0.503, "PBEsol+SOC": 0.496}, "work_of_adhesion_J_m2": {"r²SCAN": 3.39, "PBEsol": 3.57, "RPBE": 2.62}}, "Cu(111) | Al-terminated CuAl2(110)": {"work_of_adhesion_J_m2": {"r²SCAN": 2.43, "PBEsol": 2.59, "RPBE": 1.79}}}, "bonds_and_charges_in_r²SCAN": {"lower Ir | upper CuAl2": {"spacing_of_the_two_first_layers_A": 1.99, "their_ranges_of_heights_A": [0.0, 0.25], "pairs_of_the_two_materials": {"Ir-Al": {"shortest_A": 2.49, "within_3.14_A": {"per_nm2": 45.5, "mean_A": 2.55}}}, "atoms_at_the_interface": {"lower Ir": {"Ir": {"atoms": 3}}, "upper CuAl2": {"Al": {"atoms": 3}}}}, "the leads' deeper relaxed planes": {"lower Ir": {"Ir": {"atoms": 6}}, "upper CuAl2": {"Al": {"atoms": 4}, "Cu": {"atoms": 2}}}}, "notes": ["The given form has 3 atoms added to the upper CuAl2's perfect face. That takes diffusion, so a real interface needn't reach it. ", "In r²SCAN, PBEsol, LAK and PBEsol+SOC: a crystal's potential in the slab strays from its bulk's by over 0.15 eV somewhere, so the slab may be too short.", "The first layer of a lead with added atoms, whose spacing is given, ends at the widest gap in height that begins within 1 Å of its outermost atom."], "structure": {"about": "The relaxed slab. Its first 6 atoms and its next 7 are perfect crystal, which the lower and the upper lead continue.", "cell_A": [[4.7921, 0.0, 0.0], [-2.4336, 4.128, 0.0], [0.0, 0.0, 34.0]], "atoms_A": [["Ir", 3.972, 1.361, 8.703], ["Ir", -0.845, 4.113, 8.703], ["Ir", 1.564, 2.737, 8.703], ["Ir", 3.159, 2.734, 6.5], ["Ir", 0.776, 1.358, 6.5], ["Ir", 0.751, 4.11, 6.5], ["Al", -0.42, 2.054, 24.478], ["Al", 1.921, 3.454, 25.826], ["Al", 2.031, 0.654, 25.826], ["Al", -0.42, 2.054, 27.174], ["Cu", 1.976, 2.054, 27.974], ["Cu", -1.637, 4.118, 27.974], ["Al", 0.759, 4.118, 28.774], ["Ir", 3.964, 1.347, 15.336], ["Ir", -0.811, 4.121, 15.332], ["Ir", 1.552, 2.772, 15.333], ["Ir", 3.167, 2.747, 13.078], ["Ir", 0.782, 1.372, 13.078], ["Ir", 3.193, -0.003, 13.067], ["Ir", 2.357, 4.12, 10.879], ["Ir", -0.031, 2.742, 10.882], ["Ir", 2.377, 1.371, 10.879], ["Cu", -1.684, 4.115, 19.363], ["Al", 0.757, 4.115, 20.375], ["Al", 0.77, 1.374, 21.56], ["Al", -1.611, 2.734, 21.56], ["Al", 0.759, 4.116, 22.992], ["Cu", -1.636, 4.116, 23.693], ["Cu", 1.975, 2.053, 23.693], ["Al", 3.159, 2.742, 17.243], ["Al", 0.782, 1.363, 17.243], ["Cu", -0.4, 2.091, 19.345], ["Cu", 1.996, 2.012, 19.364], ["Al", 0.754, 4.118, 17.494]]}, "run_times": ["r²SCAN relaxation of a bulk crystal, in our DFT code (1 atoms): 6 s on 8 vCPUs (AMD EPYC).", "r²SCAN relaxation of a bulk crystal, in our DFT code (6 atoms): 19 s on 16 vCPUs (Intel Xeon 6975P-C).", "r²SCAN relaxation of the bulk crystals on their common plane lattice, in our DFT code (1 atoms): 61 s on 16 vCPUs (AMD EPYC).", "search for the stack's forms with the learned potentials PET-MAD-XS and PET-MAD, 4 runs (31 to 34 atoms): 177 to 206 s each on 16 vCPUs (AMD EPYC).", "r²SCAN relaxation of the stack, in our DFT code, 3 runs (31 atoms): 110 to 188 s each on 16 vCPUs (Intel Xeon).", "search at one count of a lead's atoms with the learned potentials PET-MAD-XS and PET-MAD (34 atoms): 190 s on 16 vCPUs (Intel Xeon).", "r²SCAN relaxation of the stack, in our DFT code, 9 runs (34 atoms): 12 to 19 s each on one H100.", "r²SCAN single point of a strained bulk crystal, in our DFT code (6 atoms): 88 s on 16 vCPUs (AMD EPYC).", "r²SCAN single point, in our DFT code, 4 runs (15 to 34 atoms): 173 to 1,089 s each on 16 vCPUs (AMD EPYC, Intel Xeon).", "r²SCAN relaxation of one of the parted halves, in our DFT code, 2 runs (15 to 16 atoms): 25 to 30 s each on 16 vCPUs (AMD EPYC).", "PBEsol relaxation of a bulk crystal, in our DFT code (1 atoms): 5 s on 8 vCPUs (AMD EPYC).", "PBEsol relaxation of a bulk crystal, in our DFT code (6 atoms): 19 s on 16 vCPUs (Intel Xeon).", "PBEsol single point, in our DFT code, 4 runs (15 to 34 atoms): 73 to 355 s each on 16 vCPUs (AMD EPYC, Intel Xeon).", "RPBE relaxation of a bulk crystal, in our DFT code (1 atoms): 5 s on 8 vCPUs (AMD EPYC).", "RPBE relaxation of a bulk crystal, in our DFT code (6 atoms): 12 s on 16 vCPUs (AMD EPYC).", "RPBE single point, in our DFT code, 4 runs (15 to 34 atoms): 53 to 242 s each on 16 vCPUs (AMD EPYC, Intel Xeon).", "PBEsol single point of a strained bulk crystal, in our DFT code (6 atoms): 51 s on 16 vCPUs (AMD EPYC).", "RPBE single point of a strained bulk crystal, in our DFT code (6 atoms): 54 s on 16 vCPUs (AMD EPYC).", "r²SCAN transmission in our DFT code, 3 runs (61 to 64 atoms): 346 to 1,256 s each on 16 vCPUs (AMD EPYC, Intel Xeon).", "PBEsol transmission in our DFT code, 3 runs (61 to 64 atoms): 237 to 849 s each on 16 vCPUs (AMD EPYC).", "LAK transmission in our DFT code, 2 runs (61 to 64 atoms): 883 to 1,071 s each on 16 vCPUs (Intel Xeon).", "PBEsol+SOC transmission in our DFT code (64 atoms): 74 s on one H100."]}